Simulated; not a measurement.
{"formula": "Rb4B9S9", "space_group": "P-1", "property": "dielectric response", "method": {"name": "r²SCAN perturbation theory, at 0 K", "program": "dft", "known_error": "In our tests against measurements, in r²SCAN, electronic permittivities of main-group and closed-shell compounds were typically 4% too high (65 crystals), and static ones under 20 were 4% off (85, mostly measured at room temperature)."}, "notes": ["The indices and the reflectance, at normal incidence, hold well below the gap and above the vibrations, and the polarisability is by Clausius and Mossotti's relation. A single permittivity is a mean over directions, and the single index and the reflectance follow from the mean electronic permittivity. The principal indices are listed lowest first, and the birefringence is their spread.", "Tensors have x along a and y in the plane of a and b, and a Born tensor is that of the atom at its site's listed position, with a row for each direction of the field. An element's sites are numbered in the structure's order.", "The listed frequencies are harmonic, at Γ and transverse, with each degenerate set given once. Stability away from Γ wasn't calculated.", "The remaining notes are on the crystal's structure and ground state.", "The gap in r²SCAN is typically 20 to 30% too narrow, by our tests."], "structure": {"cell": {"a": 10.089, "b": 10.194, "c": 10.687, "alpha": 91.57, "beta": 104.69, "gamma": 109.38}, "sites": [["Rb", "2i", 0.1144, 0.376, 0.1305], ["Rb", "2i", 0.1446, 0.007, 0.3728], ["Rb", "2i", 0.253, 0.6226, 0.4716], ["Rb", "2i", 0.3188, 0.3808, 0.7529], ["B", "2i", 0.135, 0.8179, 0.6862], ["B", "2i", 0.1675, 0.763, 0.1444], ["B", "2i", 0.3315, 0.9667, 0.0179], ["B", "2i", 0.368, 0.8558, 0.9122], ["B", "2i", 0.373, 0.0245, 0.8721], ["B", "2i", 0.4253, 0.2609, 0.2532], ["B", "2i", 0.438, 0.8636, 0.0839], ["B", "2i", 0.4503, 0.1416, 0.0211], ["B", "2i", 0.4902, 0.041, 0.1489], ["S", "2i", 0.0171, 0.2604, 0.4508], ["S", "2i", 0.0231, 0.6593, 0.2033], ["S", "2i", 0.1514, 0.9105, 0.0534], ["S", "2i", 0.2152, 0.7121, 0.7982], ["S", "2i", 0.2209, 0.0121, 0.7246], ["S", "2i", 0.3394, 0.7246, 0.1707], ["S", "2i", 0.4038, 0.3754, 0.3661], ["S", "2i", 0.4057, 0.2915, 0.0794], ["S", "2i", 0.4738, 0.1076, 0.3053]], "relaxed_in": "r²SCAN", "starting_structure": "a measured one from the Crystallography Open Database"}, "values": {"static_permittivity": 6.89, "electronic_permittivity": 3.38, "ionic_permittivity": 3.51, "refractive_index": 1.84, "principal_refractive_indices": [1.789, 1.852, 1.871], "birefringence": 0.082, "reflectance_below_the_gap": 0.087, "electronic_polarisability_Å3_per_formula_unit": 52.5, "static_permittivity_tensor": [[6.73, 0.04, -0.46], [0.04, 6.73, -0.03], [-0.46, -0.03, 7.21]], "electronic_permittivity_tensor": [[3.39, 0.06, -0.06], [0.06, 3.33, 0.12], [-0.06, 0.12, 3.41]], "born_charges_e": [{"site": "Rb1", "mean": 1.18, "tensor": [[1.28, 0.11, 0.2], [-0.01, 1.28, 0.06], [0.07, 0.01, 0.98]]}, {"site": "Rb2", "mean": 1.2, "tensor": [[1.31, -0.12, -0.16], [-0.02, 1.03, -0.09], [-0.13, -0.18, 1.26]]}, {"site": "Rb3", "mean": 1.27, "tensor": [[1.14, 0.01, -0.06], [-0.09, 1.19, 0.08], [0.03, 0.26, 1.49]]}, {"site": "Rb4", "mean": 1.43, "tensor": [[1.42, -0.01, 0.07], [0.13, 1.58, 0], [0.08, -0.02, 1.29]]}, {"site": "B1", "mean": 1.2, "tensor": [[0.58, 0.15, 1.28], [0.08, 1.26, 0.33], [1.33, 0.45, 1.76]]}, {"site": "B2", "mean": 1.21, "tensor": [[1.89, 0.64, -0.33], [0.66, 1.35, -0.93], [-0.44, -0.99, 0.37]]}, {"site": "B3", "mean": 0.11, "tensor": [[0.52, 0.3, -0.18], [0.6, -0.05, -0.09], [-0.37, -0.1, -0.15]]}, {"site": "B4", "mean": 0.1, "tensor": [[0.05, 0.39, 0.39], [0.2, -0.02, 0.31], [0.32, 0.57, 0.28]]}, {"site": "B5", "mean": 0.25, "tensor": [[0.31, -0.02, 0.58], [0.11, -0.23, 0.12], [0.59, -0.06, 0.68]]}, {"site": "B6", "mean": 1.25, "tensor": [[0.76, -1.16, -0.85], [-1.08, 1.26, 0.4], [-0.82, 0.39, 1.72]]}, {"site": "B7", "mean": 0.25, "tensor": [[0.06, 0.58, -0.35], [0.39, 0.56, -0.42], [-0.21, -0.4, 0.12]]}, {"site": "B8", "mean": 0.25, "tensor": [[0.34, -0.56, -0.22], [-0.49, 0.47, 0.27], [-0.34, 0.47, -0.06]]}, {"site": "B9", "mean": 0.11, "tensor": [[0.07, -0.13, -0.55], [-0.21, -0.13, 0.51], [-0.33, 0.21, 0.39]]}, {"site": "S1", "mean": -1.55, "tensor": [[-1.4, -0.31, -0.7], [-0.22, -1.12, -0.34], [-0.7, -0.46, -2.12]]}, {"site": "S2", "mean": -1.5, "tensor": [[-1.78, -0.7, 0.33], [-0.71, -1.56, 0.32], [0.47, 0.42, -1.16]]}, {"site": "S3", "mean": -0.81, "tensor": [[-0.69, -0.33, 0.19], [-0.15, -1.1, 0.42], [0.08, 0.41, -0.65]]}, {"site": "S4", "mean": -0.84, "tensor": [[-0.76, 0.17, -0.48], [0.06, -0.65, 0], [-0.49, 0.17, -1.11]]}, {"site": "S5", "mean": -0.9, "tensor": [[-0.59, -0.24, -0.37], [-0.11, -1.21, -0.29], [-0.36, -0.48, -0.91]]}, {"site": "S6", "mean": -0.89, "tensor": [[-1.53, -0.11, 0.04], [-0.3, -0.7, 0.18], [0.21, 0.19, -0.44]]}, {"site": "S7", "mean": -1.53, "tensor": [[-1.52, 0.63, 0.65], [0.49, -1.49, -0.59], [0.45, -0.63, -1.59]]}, {"site": "S8", "mean": -0.92, "tensor": [[-0.65, 0.18, 0.42], [0.23, -0.66, -0.2], [0.3, 0.02, -1.45]]}, {"site": "S9", "mean": -0.85, "tensor": [[-0.81, 0.52, 0.12], [0.43, -1.05, -0.04], [0.27, -0.25, -0.71]]}], "infrared_active_frequencies_cm-1": [35, 37, 44, 49, 54, 54, 58, 67, 70, 73, 79, 88, 90, 97, 112, 114, 124, 134, 139, 144, 149, 166, 174, 197, 212, 215, 217, 264, 308, 309, 361, 362, 380, 425, 426, 430, 432, 436, 444, 525, 538, 543, 593, 602, 605, 621, 621, 771, 778, 795, 800, 807, 822, 839, 904, 932, 934, 942, 944, 960, 1009, 1014, 1017], "permittivity_that_each_adds": [0.56, 0.06, 0.39, 0.11, 0.21, 0.2, 0.32, 0.18, 0.17, 0.28, 0.07, 0.12, 0.15, 0.18, 0.06, 0.12, 0.0, 0.1, 0.0, 0.0, 0.0, 0.0, 0.0, 0.0, 0.01, 0.0, 0.0, 0.0, 0.01, 0.01, 0.0, 0.0, 0.0, 0.0, 0.0, 0.0, 0.0, 0.0, 0.0, 0.0, 0.01, 0.01, 0.0, 0.0, 0.0, 0.0, 0.0, 0.01, 0.01, 0.02, 0.0, 0.0, 0.0, 0.0, 0.02, 0.03, 0.03, 0.02, 0.02, 0.0, 0.0, 0.0, 0.0], "other_optical_frequencies_cm-1": [32, 33, 39, 40, 51, 52, 54, 55, 59, 63, 71, 78, 79, 86, 90, 99, 101, 121, 125, 133, 135, 149, 182, 192, 201, 206, 207, 211, 213, 218, 337, 338, 344, 359, 359, 376, 430, 431, 432, 433, 437, 438, 444, 449, 451, 686, 687, 704, 735, 756, 761, 763, 765, 770, 790, 793, 802, 918, 931, 949, 965, 968, 984, 989, 990, 1009], "highest_polar_longitudinal_frequency_cm-1": 1018}, "ground_state": {"method": "r²SCAN", "program": "dft", "energy_above_hull_meV_per_atom": 0, "magnetic_order": "none"}, "notes_on_the_results": {"notes": ["Of the 3.51 that the ions add to the mean permittivity, 0.56 comes from the vibration at 35 cm⁻¹ (kinetic energy 90% Rb), 0.39 from that at 44 cm⁻¹ (79% Rb and 15% S) and 0.32 from that at 58 cm⁻¹ (73% Rb and 21% S). The polar vibrations' mean frequency, weighted by what each adds and taken over inverse squares, is 54 cm⁻¹.", "The lowest optical vibration's kinetic energy is 98% Rb, and the highest one's 96% B.", "The structure's symmetry forbids piezoelectricity."]}, "run_times": {"this_property": ["r²SCAN DFPT Γ-point phonons, permittivity and Born charges with their ground state (44 atoms, 18 k-points, further k-points of its own for the field's response): 5.5 min on 16 vCPUs (Intel Xeon)."]}}